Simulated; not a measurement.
{"formula": "La6In5Bi", "space_group": "Immm", "property": "Bader charges", "method": {"name": "r²SCAN, with Bader's analysis of the density", "program": "our DFT code", "known_error": "In our tests on over 100 crystals, our DFT code's and VASP's mean charges of an element differed by 0.01 e in the median, and by about 0.3 e at most, in perchlorates, where our DFT code's match a calculation with all the electrons."}, "notes": ["Sites are numbered by element in the order of the structure's list, and are given only where an element's atoms differ by 0.05 e or more.", "A Bader charge is not an oxidation state: in a salt it's usually smaller, and in an alloy it also counts how the atoms share the space.", "Our own script averages the atoms' charges, and gives any maximum of the density on a bond between two like atoms of a non-metal or metalloid to those atoms.", "Electrons between the atoms, as in an electride, count as an atom's unless the density has a maximum there.", "The values leave out spin–orbit coupling."], "structure": {"cell": {"a": 5.24, "b": 8.993, "c": 15.772}, "sites": [["La", "4g", 0, 0.2498, 0], ["La", "8l", 0, 0.2488, 0.3348], ["In", "2b", 0, 0.5, 0.5], ["In", "4i", 0, 0, 0.167], ["In", "4j", 0.5, 0, 0.3225], ["Bi", "2c", 0.5, 0.5, 0]], "relaxed_in": "r²SCAN", "starting_structure": "a calculated one from the Alexandria database"}, "values": {"mean_charges_e": {"La": 1.16, "In": -1.12, "Bi": -1.38}, "charges_of_unlike_sites_e": {"In1": -1.19, "In2": -1.11, "In3": -1.09}, "mean_basin_volumes_Å3": {"La": 26.2, "In": 35.0, "Bi": 39.6}}, "ground_state": {"method": "r²SCAN", "program": "our DFT code", "energy_above_hull_meV_per_atom": 81, "magnetic_order": "none"}, "run_times": {"this_property": ["Our DFT code, r²SCAN single point with Bader charges (12 atoms, 240 k-points): 21 s on 16 vCPUs (AMD EPYC)."]}}